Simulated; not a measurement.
{"formula": "Ni4PdPt3", "space_group": "P4mm", "property": "magnetic ground state among collinear orders", "method": {"name": "r²SCAN", "program": "dft", "known_error": "On metals of V to Ni other than oxides and halides in our tests, it told rightly whether a magnet has a net moment or is an antiferromagnet in 82 of 96, made strong magnets' net moments 14% too large on average, and gave moments to 13 of 22 that have no magnetic order. Its competing phases and elements may have used any of our builds. Put on one zero, their energies agreed within 0.13 meV per atom in nine of ten, but about one magnetic run in fifty ended in another state."}, "notes": ["The moments are spins alone, and a site's is that within a sphere whose radius is about 0.4 of its atom's shortest bond.", "A label such as Ni1 counts that element's sites, in the structure's order.", "The values with spin–orbit coupling rest on a further run, with no atom moved and the spins started along c. All the others leave it out.", "Moments that are too large can reverse the polarisation's sign, as they do in iron.", "In our tests r²SCAN made most magnetic metals' net moments too large, a few by over half. A weak moment can be several times too large, and even a large one may not be real."], "caution": "Some of these results are doubtful; see the notes after them.", "structure": {"cell": {"a": 2.707, "c": 14.228}, "sites": [["Ni", "1a", 0, 0, 0], ["Ni", "1a", 0, 0, 0.2519], ["Ni", "1a", 0, 0, 0.5039], ["Ni", "1b", 0.5, 0.5, 0.6069], ["Pd", "1a", 0, 0, 0.7307], ["Pt", "1b", 0.5, 0.5, 0.1259], ["Pt", "1b", 0.5, 0.5, 0.3775], ["Pt", "1b", 0.5, 0.5, 0.8767]], "relaxed_in": "r²SCAN", "starting_structure": "a calculated one, made by putting other elements into a structure from the Materials Project or the Crystallography Open Database and relaxing it with the learned potential PET-OMat"}, "values": {"magnetic_order": "ferromagnetic", "kind_of_order_is_decided_in_this_method": true, "net_moment_μB_per_formula_unit": 4.75, "magnetisation_T": 0.53, "site_moments_μB": {"Ni1": 1.03, "Ni2": 0.97, "Ni3": 0.85, "Ni4": 0.91, "Pd": 0.26, "Pt1": 0.4, "Pt2": 0.32, "Pt3": 0.33}, "spin_polarisation_at_fermi_level_percent": -61, "with_spin_orbit": {"sizes_of_spin_moments_μB": {"Ni": {"from": 0.85, "to": 1.0}, "Pd": 0.26, "Pt": 0.35}, "net_spin_moment_μB_per_formula_unit": 4.73}, "without_it_on_the_same_k_points": {"sizes_of_spin_moments_μB": {"Ni": {"from": 0.86, "to": 1.04}, "Pd": 0.27, "Pt": 0.35}, "net_spin_moment_μB_per_formula_unit": 4.82}, "list_of_orders": [{"order": "parallel spins", "energy_meV_per_magnetic_atom": 0}, {"order": "spins opposed in none of the Ni1–Ni2 pairs at 3.60 Å, none of the Ni2–Ni3 pairs at 3.60 Å and all of the Ni1–Ni4 pairs at 5.93 Å", "energy_meV_per_magnetic_atom": 6.9}, {"order": "spins opposed in none of the Ni1–Ni2 pairs at 3.60 Å, all of the Ni2–Ni3 pairs at 3.60 Å and none of the Ni1–Ni4 pairs at 5.93 Å", "energy_meV_per_magnetic_atom": 10.8}]}, "ground_state": {"method": "r²SCAN", "program": "dft", "energy_above_hull_meV_per_atom": 24}, "notes_on_the_results": {"notes": ["By their coarse meshes of k-points, the list's energies can be several meV off.", "The polarisation is averaged over about 0.1 eV, and is negative since it favours the minority spin.", "This is the lowest state found from 44 collinear starts. The list's distances and energies, per Ni, are from rougher runs with fewer k-points, on the structure relaxed from parallel spins. With the two compared states relaxed and with the full k-points, the best other state lies 6.5 meV per Ni higher. The list leaves out further states, from +16.0 up."]}}